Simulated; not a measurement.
{"formula": "DyI2Cl", "space_group": "C2/m", "property": "effective masses", "method": {"name": "r²SCAN+rVV10 without spin–orbit coupling or phonons, as the bare bands' conductivity masses, averaged over each edge's carriers at 300 K", "program": "Our DFT code and BoltzTraP2 26.3.1", "known_error": "We have no test with 4f electrons in the core, and in our tests against HSE06 with spin–orbit coupling, r²SCAN's mean masses were 8% off for the electrons of 12 semiconductors and 13% off for the holes of nine, which were mostly too light."}, "notes": ["The layers lie in the ab plane.", "A carrier's mass is the harmonic mean over directions.", "The distance to the next band is the least at one k-point, among the states within 0.1 eV of the edge.", "Spin–orbit coupling on its heavy atoms can change the masses markedly.", "Real 4f levels, which are left out, can lie within the gap, and then take the place of a band edge.", "Coordinates of k are in the reciprocal axes of the conventional cell.", "The remaining notes are on the crystal's structure and ground state.", "Dy is calculated as trivalent, with its 4f electrons held in the core, so their moment and levels are left out. Its PAW file is pslibrary's, regenerated with an added f projector that was set by agreement with VASP.", "The gap in r²SCAN+rVV10 is usually too narrow, but the 4f levels that are left out, above all Pr's and Tb's, can really lie inside a wide gap, and make the real one narrower still.", "With spin–orbit coupling a gap in r²SCAN+rVV10 is usually too narrow, so it needn't be nearer the real one than the gap without.", "The ground state's values with spin–orbit coupling are our DFT code's without it, plus the changes that VASP finds in r²SCAN, since our DFT code can't add it with our PAW files that hold 4f electrons in the core."], "caution": "The crystal's structure or ground state is in some doubt; see the notes after the results.", "structure": {"cell": {"a": 7.473, "b": 12.309, "c": 7.284, "beta": 108.61}, "sites": [["Dy", "4g", 0, 0.1609, 0], ["I", "8j", 0.249, 0.1688, 0.7462], ["Cl", "4i", 0.1931, 0, 0.2127]], "relaxed_in": "r²SCAN+rVV10", "starting_structure": "a calculated one, made by putting other elements into a structure from the Materials Project or the Crystallography Open Database and relaxing it with the learned potential PET-OMat"}, "values": {"electron_mass_mₑ": 1.4, "electron_masses_by_direction_mₑ": {"at 14° from a": 0.96, "along b": 1.5, "at 14° from the normal to the ab plane": 2.3}, "electron_mass_within_layers_mₑ": 1.2, "electron_density_of_states_mass_mₑ": 2.7, "effective_density_of_conduction_states_at_300_K_per_cm3": 1.1e+20, "conduction_bottom_at": "zone-boundary point k = (0.5, 0.5, −0.5)", "distance_to_the_next_conduction_band_eV": 0.06, "hole_mass_mₑ": 1.1, "hole_masses_by_direction_mₑ": {"at 3° from [101]": 0.6, "along b": 2.0, "at 5° from [10−1]": 2.1}, "hole_mass_within_layers_mₑ": 1.4, "hole_density_of_states_mass_mₑ": 1.2, "effective_density_of_valence_states_at_300_K_per_cm3": 3.5e+19, "valence_top_at": "zone-boundary point k = (0, 1, 0)", "distance_to_the_next_valence_band_eV": 0.37}, "ground_state": {"method": "r²SCAN+rVV10", "program": "our DFT code", "energy_above_hull_meV_per_atom": 29, "magnetic_order_without_4f_moments": "none"}, "notes_on_the_results": {"notes": ["The remaining notes are on the crystal's structure and ground state.", "The ground state's band edges weren't searched for again with spin–orbit coupling, so its gap with that may be too wide."]}, "run_times": {"this_property": ["Our DFT code, r²SCAN+rVV10 single point with band energies, 5 runs (8 atoms, 30 k-points): from 13 s (bands at 55 k-points) to 34 s (bands at 320 k-points) on 16 vCPUs (Intel Xeon), summing to 2.3 min.", "Our DFT code, r²SCAN+rVV10 single point with band energies (8 atoms, 30 k-points, bands at 16 k-points): 24 s on 4 vCPUs (Intel Xeon).", "BoltzTraP2, band interpolation and Boltzmann transport (8 atoms, 5 bands, 585 irreducible k-points): 35 s on 4 vCPUs (AMD EPYC).", "Together these used 40 vCPU-minutes."]}}